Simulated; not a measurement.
{"formula": "Mg3Mn4O7", "space_group": "Immm", "property": "magnetocrystalline anisotropy and orbital moments", "method": {"name": "r²SCAN with spin–orbit coupling, in the projected form, by second variation, without the spins' canting", "program": "dft", "known_error": "On insulators with first-row d³ or high-spin d⁵ ions in our tests, it missed the measured anisotropy by up to 0.35 meV per magnetic atom. On eight of those in the DFT code, second variation missed by up to 0.13 meV, which was half of that crystal's measured value, and gave the wrong sign for one with a tiny anisotropy. r²SCAN has no unique form for spins that can tilt. On 60 random magnets with small cells, in the DFT code but with older PAW data and coarser k-meshes, the spin–orbit part in its multicollinear form, which we trust less, differed from the projected form's by a median of 21%, and had the other sign for 6."}, "notes": ["The anisotropy is for 0 K, and includes the dipolar energy. We haven't tested the orbital moments against measurements.", "The remaining notes are on the crystal's structure and ground state.", "In our tests on oxides of divalent Mn or Ni, the gap in r²SCAN with a U was mostly too narrow, by up to 1.8 eV.", "r²SCAN+U can choose the wrong magnetic order, or give one to a crystal that really has none."], "structure": {"cell": {"a": 3.059, "b": 4.356, "c": 21.646}, "sites": [["Mg", "2a", 0, 0, 0], ["Mg", "4i", 0, 0, 0.1412], ["Mn", "4i", 0, 0, 0.2851], ["Mn", "4i", 0, 0, 0.4286], ["O", "2d", 0.5, 0, 0.5], ["O", "4j", 0.5, 0, 0.0703], ["O", "4j", 0.5, 0, 0.2085], ["O", "4j", 0.5, 0, 0.3565]], "relaxed_in": "r²SCAN+U (U = 1.7 eV on Mn)", "starting_structure": "a calculated one from the Materials Project"}, "values": {"anisotropy_constant_MJ_per_m3": 0.23, "anisotropy_energy_meV_per_magnetic_atom": 0.053, "easy_axis": "c", "hard_axis": "[1 −0.23 0]", "direction_is_clear_of_the_known_error": false, "orbital_moments_μB": {"spins along c": {"Mn1": 0.002, "Mn2": 0.003}, "spins along [0.46 1 0]": {"Mn1": 0.002, "Mn2": 0.003}}}, "ground_state": {"method": "r²SCAN+U", "program": "dft", "energy_above_hull_meV_per_atom": 27, "magnetic_order": "antiferromagnetic"}, "notes_on_the_results": {"notes": ["In the calculated order, spins are opposed in all of the Mn2–Mn2 pairs at 3.06 Å and in 2/3 of the Mn1–Mn1 pairs at 3.06 Å. An element's sites are numbered as they come in the structure. The real crystal's pattern can be another.", "Spin–orbit coupling is added to the collinear state by second variation. In r²SCAN the spin moments within atomic spheres are Mn1 ±4.15, Mn2 ±4.14 μB. This calculation leaves out the U, so its moments and gap differ from the ground state's. Without spin–orbit coupling, and on a rough k-mesh, the gap is about 2.0 eV.", "The easiest direction comes out as c. Spins along [0.46 1 0] cost 0.053 meV per magnetic atom more, and along [1 −0.23 0], the hardest, 0.173. The barrier between the first two is K = 0.234 MJ/m³. In our tests on insulators semilocal functionals have missed by as much as this K, so which direction is easiest is in some doubt. The order has less symmetry than the crystal, and this is for the domain whose spins are reversed by the shortest step along [1 −1 1] and kept by that along [111].", "In meV per magnetic atom, the energy along [0.46 1 0] less that along c is made of −0.009 from spin–orbit coupling in second variation and +0.061 from the dipolar fields between the atoms (without a sample's shape). Half the change in each element's spin–orbit energy is Mg +0.000, Mn −0.009, O +0.000. That splits what two elements cause together equally between them, and would add up to the first part if second order were exact.", "Orbital moments are means over a site's atoms, projected on orthogonalised (Löwdin) atomic orbitals, in second variation, and positive where parallel to the atom's spin.", "The dipolar part is summed over the spin density of the run without spin–orbit coupling. It leaves out each atom's field on itself, taking an atom to be all the points that lie nearest to it.", "In its projected form, r²SCAN sees the spin density only along the direction that is being tested, so a tilt of the spins away from that direction has no exchange field. Symmetry lets the spins cant when they lie along some of these directions. The projected form leaves out the energy of that canting, which can exceed the whole anisotropy, and reverse its sign. Second variation in the multicollinear form, which includes canting but can also give an ion a false anisotropy, above all one of spin ½, would make the whole energy along [0.46 1 0] less that along c +0.048 meV per magnetic atom, in place of +0.053.", "The finest k-mesh has 320 points, with a smearing of 0.05 eV. The directions are compared by their free energies at that smearing. The PAW data and the cutoff, of 594 eV, are the defaults of the DFT code."]}, "run_times": {"this_property": ["r²SCAN single point (28 atoms, 40 k-points, spin-polarised): 46 s on 4 vCPUs (Intel Xeon).", "NumPy and SciPy, dipolar sum over the spin density: 30 s on 4 vCPUs (Intel Xeon).", "r²SCAN single point with force-theorem magnetic anisotropy, continued from the converged state, 3 runs (28 atoms, 40 k-points, spin-polarised): from 3.2 min to 16 min (320-point k-mesh for the non-self-consistent bands) on 4 vCPUs (Intel Xeon), summing to 31 min.", "Together these used 2.1 vCPU-hours."]}}